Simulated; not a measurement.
{"film": "amorphous In–Ga–Zn oxide (In:Ga:Zn = 5:1:3)", "defect": "one added H", "method": "Plane-wave PAW DFT in VASP 6.6.1, with the potentials In_d, Ga_d_GW, Zn, O and H, at 450 eV, in a periodic amorphous cell of about 72 metal atoms, made self-consistent at the one k-point (¼, ¼, ¼). Each run begins with a rough one in PBEsol, which in a charged cell gives a BRMIX warning, as it starts from neutral atoms. Every run is a single point at a structure that r²SCAN relaxed in our DFT code, in a cell that a learned potential had quenched. A defect's structure is a minimum from a search about one site. It needn't be the lowest there, nor its charge the stable one. The cell has one defect for about 100 O, and a uniform background cancels any charge. Its O are matched to the perfect film's by the least movement, which also names any vacant site, and a distance from the defect is from the nearest of that site and its H. r²SCAN and LAK are meta-GGAs, and HSE06 is a screened hybrid. A shift is a core electron's binding energy, as XPS sees it, less its element's mean in the perfect cell. An initial-state shift has no hole, and is that of the depth of r²SCAN's 1s level, for the metals too. A shift with the hole comes from the cost in total energy of taking an electron from one atom's O 1s, In 3d, Ga 2p or Zn 2p shell and out of the cell, while the valence electrons relax, without spin, and the atoms and the other core electrons are held. That cost less the 1s level's depth is set against its mean over eight O, or two atoms of that metal, drawn at random from the perfect cell, and the difference is added to the initial-state shift. A defect's cell is aligned with the perfect one on the levels of the half of the atoms that lie furthest from the defect. The atoms described are any hydroxyl's O, the nearest metal to any H on metal and, where electrons are trapped, the nearby metal or pair of metals whose spheres gain most s electrons in r²SCAN. Beside an H, those must also match the metals that hold the electrons in our DFT code. If that leaves no O or no metal, the most changed one is added, which is that within 4 Å whose 1s level the defect moves most, up or down. In, Ga and Zn count as bonded to O within 2.65, 2.35 and 2.5 Å, and to H within 2.45, 2.2 and 2.25, and H to O within 1.3.", "film's_making": "The film is modelled by 6 cubic, periodic and stoichiometric cells of 168 atoms, with no surface and no hydrogen of their own. A learned potential cooled each from a melt, at 10 K/ps from 1,900 to 700 K, at no pressure. 2 more of this film's cells were dropped for beginning to crystallise. r²SCAN relaxed the cells to zero pressure, though a cube keeps a shear stress of about 1 GPa, and aged them: it put a vacancy (neutral, and +2) or a proton at each O, or a hydride beside each metal atom, relaxed, undid that and relaxed again, and kept any form that was over 0.04 eV lower with no O–O or metal–metal bond. A wider search can still find lower ones. A sputtered or ALD film isn't made so, and its structure may differ.", "known_errors": "An initial-state shift can have the wrong sign beside a defect: in our first 450 or so defects, r²SCAN's hole added 0.4 to 1.0 eV at a hydroxyl, and took 0.3 to 1.0 eV from a metal with trapped electrons, 0.2 ± 0.1 from a hydride's metal and 0.1 ± 0.2 from an O beside a vacancy. Beside a charged defect that was alone, with no free carriers, the shifts would be roughly 0.2 eV higher for each positive charge and lower for each negative one, which can be 100% of them, and that isn't added. The few drawn atoms leave the zero of the shifts with a hole unsure by about 0.04 eV, or 8% of a shift of 0.5 eV. In five defects' cells, a cutoff of 600 eV or four k-points moved r²SCAN's shifts by at most 0.01 eV, or 2% of their mean size. Between gases, such shifts were within about 5% of those of PySCF with all electrons, though each metal had only two or three gases. No larger cell was tried, and no second code has repeated a film.", "lab_check": "Against hydroxyls' measured O 1s shifts in eight crystalline hydroxides and oxyhydroxides, r²SCAN's were 14% (0.16 eV) off on average, mostly too small, which passes our bar of 25%. LAK's and HSE06's were 12% off. In amorphous InGaZnO₄, ZnGa₂O₄ and ZnAl₂O₄, seven separations of O 1s from a metal's line, less the same in that metal's own oxide, were 92% (0.23 eV) off in r²SCAN, which misses that bar, though the sources themselves scatter by 0.1 to 0.3 eV. The shifts of metal–metal bonds in GaSe and InSe had the right sign and were 33% too small, but are too few for a test. No shift at a vacancy or a hydride was checked.", "series": "XPS shifts: added H atoms in amorphous In–Ga–Zn oxide (In:Ga:Zn = 5:1:3)", "cell": {"name": "cell 5, site 89", "atoms_with_no_defect": "In40 Ga8 Zn24 O96", "side_Å": 12.97, "film's_density_g/cm³": 6.31}, "charge": "−1", "hydrogen_is": "H on metal", "atoms_within_4_Å_of_the_defect_or_described_below,_by_their_numbers_in_this_cell,_xyz_in_Å": "H 168: 0.00 0.00 0.00; In 5: -0.70 -1.80 0.30; In 22: 1.15 1.25 0.98; O 163: -2.49 -0.50 0.44; O 109: 2.60 -0.10 0.16; Zn 66: -0.29 -0.17 -2.61; O 89: -0.19 -1.91 -1.83; O 91: -0.66 2.21 1.64; O 97: 1.24 -0.09 2.56; O 164: 1.27 -2.70 0.58; Zn 59: -2.18 0.95 1.89; O 148: 1.36 0.88 -2.67; Ga 40: 2.70 0.11 -1.66; O 149: -1.97 0.80 -2.37; O 120: 1.22 2.93 -0.36; Ga 44: -3.22 0.07 -1.20; O 157: -1.00 -2.49 2.34; In 0: 2.76 -1.53 1.67; Zn 54: 0.95 2.81 -2.33; In 23: 1.60 -3.16 -1.55; In 26: -0.54 3.95 0.19", "about_this_form": ["This form came from a search for H on metal, which usually isn't the lowest at this charge: in r²SCAN a hydroxyl beside a metal–metal bond is often lower."], "atoms": [{"line": "O 1s of atom 109", "is": "the most changed O within 4 Å", "neighbours_(and_how_many_O_each_metal_has)": "Ga at 1.83 Å (4 O), In at 2.08 Å (6 O), In at 2.14 Å (5 O), In at 2.34 Å (6 O)", "from_the_defect_Å": 2.61, "in_the_perfect_film": "Ga at 1.82 Å (4 O), In at 2.07 Å (5 O), In at 2.19 Å (6 O)", "moved_from_there_Å": 0.91, "initial-state_shift_in_r²SCAN_eV": -0.04, "of_which_the_change_from_the_perfect_film_eV": -0.2, "shift_with_the_hole_eV": {"r²SCAN": 0.13, "LAK": 0.13, "HSE06": 0.14}}, {"line": "In 3d of atom 5", "is": "the nearest metal to an H on metal", "neighbours": "O at 2.18, 2.19, 2.19, 2.21 and 2.23 Å; H at 1.96 Å; nearest metal In at 3.05 Å", "from_the_defect_Å": 1.96, "in_the_perfect_film": "O at 2.14, 2.14, 2.15, 2.16 and 2.16 Å; nearest metal In at 3.06 Å", "moved_from_there_Å": 0.22, "initial-state_shift_in_r²SCAN_eV": 0.2, "of_which_the_change_from_the_perfect_film_eV": -0.12, "shift_with_the_hole_eV": {"r²SCAN": 0.07, "LAK": 0.07, "HSE06": 0.08}}], "other_atoms_within_4_Å": {"columns": "the atom (and its neighbours), its distance from the defect in Å, its initial-state shift in r²SCAN, and the change in that from the perfect film, in eV", "rows": ["In 22 (5 O and 1 H, was 5 O) 1.96 -0.20 -0.07", "O 163 (In2GaZn, was InGaZn) 2.57 0.32 -0.16", "Zn 66 (4 O) 2.63 0.23 -0.04", "O 89 (In2Zn2) 2.65 0.44 -0.18", "O 91 (In3Zn) 2.83 0.16 -0.10", "O 97 (In2Ga) 2.85 -0.26 -0.14", "O 164 (In4) 3.04 0.20 -0.07", "Zn 59 (4 O) 3.04 0.22 0.07", "O 148 (InGaZn2) 3.12 0.88 0.05", "Ga 40 (4 O) 3.17 0.33 0.12", "O 149 (GaZn3) 3.19 0.64 0.00", "O 120 (In3Zn) 3.20 0.40 -0.05", "Ga 44 (4 O) 3.44 -0.10 -0.05", "O 157 (In3Zn) 3.56 -0.09 -0.04", "In 0 (6 O) 3.57 -0.19 -0.31", "Zn 54 (4 O) 3.77 -0.08 -0.01", "In 23 (6 O) 3.87 0.07 -0.06", "In 26 (5 O) 3.99 -0.05 -0.03"]}, "initial-state_shifts_in_r²SCAN_of_the_cell's_96_O": {"mean_change_from_the_perfect_film_of_the_10_within_4_Å_eV": -0.09, "greatest_eV": {"here": 0.97, "at_the_same_sites_in_the_perfect_film": 0.98}, "number_over_+0.8_eV": {"here": 2, "at_the_same_sites_in_the_perfect_film": 2}}, "rough_addition_to_the_shifts_beside_the_defect_if_it_were_alone,_with_no_background_or_free_carriers,_as_a_point_charge_in_the_film's_calculated_static_permittivity_eV": -0.18, "mean_seconds_for_one_hole_on_16_vCPUs,_with_the_last_two_starting_from_r²SCAN's_orbitals": {"the start in PBEsol": 194, "r²SCAN": 326, "LAK": 414, "HSE06": 2102}, "run_times": ["r²SCAN ground state, with core levels and field gradients, in VASP, 2 runs (168 to 169 atoms): 445 to 848 s each on 16 vCPUs (AMD EPYC, Intel Xeon).", "single points with a core hole in r²SCAN, then LAK, then HSE06, in VASP, 2 runs (169 atoms): 2,631 to 3,442 s each on 16 vCPUs (AMD EPYC, Intel Xeon).", "LAK ground state, with core levels and field gradients, in VASP (169 atoms): 667 s on 16 vCPUs (Intel Xeon).", "HSE06 ground state, with core levels and field gradients, in VASP (169 atoms): 3,773 s on 16 vCPUs (AMD EPYC)."]}